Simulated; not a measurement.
{"formula": "Ba3HfF10", "space_group": "Cmcm", "property": "band gap", "method": {"name": "HSE06, without phonons or spin–orbit coupling, but for the values that name the coupling", "program": "dft"}, "notes": ["The change that spin–orbit coupling makes to the gap is from HSE06 made self-consistent with it.", "Coordinates of k are in the reciprocal axes of the conventional cell."], "structure": {"cell": {"a": 10.964, "b": 13.302, "c": 6.084}, "sites": [["Ba", "4c", 0, 0.1117, 0.25], ["Ba", "8g", 0.2133, 0.3884, 0.25], ["Hf", "4c", 0, 0.68, 0.25], ["F", "8e", 0.1387, 0, 0], ["F", "8f", 0, 0.3976, 0.0394], ["F", "8g", 0.1621, 0.5961, 0.25], ["F", "16h", 0.1165, 0.2315, 0.5412]], "relaxed_in": "r²SCAN", "starting_structure": "a guess, made by putting other elements into another crystal's structure, and relaxing or resizing it with learned potentials"}, "values": {"band_gap_eV": 8.95, "gap_type": "direct", "valence_top_at": "Γ", "conduction_bottom_at": "Γ", "least_direct_gap_eV": 8.95, "band_gap_with_spin_orbit_eV": 8.94, "least_direct_gap_with_spin_orbit_eV": 8.94}, "ground_state": {"method": "r²SCAN", "program": "dft", "energy_above_hull_meV_per_atom": 4, "band_gap_eV": 7.41, "band_gap_with_spin_orbit_eV": 7.4, "magnetic_order": "none"}, "notes_on_the_results": {"notes": ["The valence bands are as high at the zone-boundary point k = (0, 1, 0), to within 0.01 eV."], "on_the_method": {"known_error": "In our tests on 19 halides to which it gave over 6 eV, HSE06 was 2 eV narrower than the measured gap on average."}}, "run_times": {"this_property": ["HSE06 single point with band energies, 2 runs (28 atoms): 25 s (8 k-points, bands at 1 k-point) and 44 s (3×3×3 k-mesh, bands at 5 k-points) on 16 vCPUs (AMD EPYC).", "HSE06+SOC single point with band energies (28 atoms, 8 k-points, bands at 1 k-point): 2.5 min on 32 vCPUs (AMD EPYC).", "Together these used 97 vCPU-minutes."]}}